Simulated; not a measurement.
{"formula": "Mg2Pd3Si2", "space_group": "R3m", "property": "plasma frequency and Fermi velocity", "method": {"name": "r²SCAN", "program": "The DFT code and BoltzTraP2 26.3.1", "known_error": "In our tests on 28 metals, its plasma frequencies missed the measured ones by 13% in the median and were mostly too high, most of all in the magnets Fe and FeSn, at 1.7 and 2.6 times the measured."}, "notes": ["BoltzTraP2 interpolated the bands from 512 irreducible k-points. The sums over the Fermi surface are at 300 K, without spin–orbit coupling. The plasma frequency is Drude's, unscreened. All electrons are taken to have one mean free path λ, which isn't calculated. Correlations that make electrons heavier are left out."], "values": {"plasma_frequency_eV": 5.42, "rms_fermi_velocity_1e5_m_per_s": 6.78, "resistivity_times_mean_free_path_1e-16_ohm_m2": 12.5, "lowest_plasma_frequency_eV": 4.71, "highest_plasma_frequency_eV": 5.75, "resistivity_times_mean_free_path_along_best_axis_1e-16_ohm_m2": 11.6, "resistivity_times_mean_free_path_along_worst_axis_1e-16_ohm_m2": 14.8}, "structure": {"cell": {"a": 4.291, "c": 20.586}, "sites": [["Mg", "3a", 0, 0, 0], ["Mg", "3a", 0, 0, 0.4802], ["Pd", "3a", 0, 0, 0.123], ["Pd", "3a", 0, 0, 0.6149], ["Pd", "3a", 0, 0, 0.8697], ["Si", "3a", 0, 0, 0.2449], ["Si", "3a", 0, 0, 0.7413]], "relaxed_in": "r²SCAN", "starting_structure": "a calculated one from the Open Quantum Materials Database"}, "ground_state": {"method": "r²SCAN", "program": "dft", "energy_above_hull_meV_per_atom": 77, "magnetic_order": "none"}, "notes_on_the_results": {"notes": ["The plasma frequency is 5.75 eV in the ab plane and 4.71 along c, with a root mean square of 5.42. On their own k-mesh, these sums have 0.38 states per eV and atom at the Fermi level.", "The resistivity times λ is 11.6 × 10⁻¹⁶ Ω m² in the ab plane and 14.8 along c, with a harmonic mean of 12.5."]}, "run_times": {"this_property": ["r²SCAN single point with band energies, 2 runs (7 atoms, 500 k-points): 34 s (bands at 98 k-points) and 40 s (bands at 213 k-points) on 4 vCPUs (Intel Xeon).", "r²SCAN single point with band energies, 3 runs (7 atoms, 500 k-points): from 8 s to 13 s (both of those: bands at 320 k-points) on 16 vCPUs, summing to 30 s.", "BoltzTraP2, band interpolation and Boltzmann transport, 3 runs (7 atoms, 5 bands): from 10 s (98 irreducible k-points) to 15 s (512 irreducible k-points) on 4 vCPUs (AMD EPYC), summing to 35 s.", "Together these used 15 vCPU-minutes."]}}